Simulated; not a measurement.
{"formula": "BaAs2F8", "space_group": "C2/m", "property": "lattice thermal conductivity", "of": {"temperature_K": 300}, "method": {"name": "harmonic phonons by finite displacements in r²SCAN+rVV10", "program": "Our DFT code for the forces and phonopy 4.13 for the interpolation, with our own scripts for the force constants and sums", "known_error": "In our tests of r²SCAN, 11 of 136 crystals with a measured structure had an imaginary mode, and in 7 crystals whose lowest mode was at 20i to 73i cm⁻¹, VASP's lay within 9 cm⁻¹ of it."}, "notes": ["Wavevectors q are in the reciprocal axes of the conventional cell.", "The remaining notes are on the crystal's structure and ground state.", "The gap of a halide in r²SCAN+rVV10 is typically 25 to 35% too narrow, by our tests."], "values": {"conductivity_W_per_m_K": null}, "structure": {"cell": {"a": 9.355, "b": 5.044, "c": 6.855, "beta": 97.24}, "sites": [["Ba", "2a", 0, 0, 0], ["As", "4i", 0.3346, 0, 0.3576], ["F", "4i", 0.1374, 0, 0.4109], ["F", "4i", 0.5064, 0, 0.7986], ["F", "8j", 0.2291, 0.2476, 0.8104]], "relaxed_in": "r²SCAN+rVV10", "starting_structure": "a calculated one from the Alexandria database"}, "ground_state": {"method": "r²SCAN+rVV10", "program": "our DFT code", "energy_above_hull_meV_per_atom": 36, "magnetic_order": "none"}, "notes_on_the_results": {"notes": ["No conductivity was calculated, since the Boltzmann equation needs every phonon to be real.", "There are imaginary modes at 4 of the 6 wavevectors that were calculated. The lowest calculated mode is 29i cm⁻¹ at q = (0, 0, 1/2). It has 94% of its kinetic energy on F. F moves furthest. So the crystal would distort at 0 K, unless zero-point motion prevents it. Heat can make such a structure stable, which harmonic phonons can't show. The interpolation between the waves goes down to 42i cm⁻¹, which may be its own error."]}, "run_times": {"this_property": ["Our DFT code, r²SCAN+rVV10 single point (11 atoms, 120 k-points): 12 s on 4 vCPUs (AMD EPYC).", "Our DFT code, r²SCAN+rVV10 single point, 91 runs: from 5 s (11 atoms, 120 k-points) to 14 s (22 atoms, 60 k-points) on 16 vCPUs (AMD EPYC), summing to 16 min.", "Our DFT code, r²SCAN DFPT permittivity and Born charges with their ground state (11 atoms, 60 k-points, further k-points of its own for the field's response): 10 s on 16 vCPUs (AMD EPYC).", "phonopy, phonon spectrum and thermal properties from given force constants (11 atoms): 6 s on 4 vCPUs (AMD EPYC).", "phonopy, phonon density of states from given force constants (11 atoms): 3 s on 4 vCPUs (AMD EPYC).", "Together these used 4.3 vCPU-hours."]}}